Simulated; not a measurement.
{"formula": "Bi5Ru2O12", "space_group": "C2/m", "property": "vacancy", "of": {"defect": "O vacancy", "site": ["O", "8j", 0.1542, 0.2509, 0.0813], "charge": 0}, "method": {"name": "r²SCAN supercell, relaxed in a fixed cell", "program": "dft", "known_error": "In 25 pure metals the vacancy's energy was 0.3 eV from the measured one on average and up to 1.1 eV off, and O's in twelve oxides 0.8 eV and up to 1.9; no alloy or metallic compound was checked, and of magnetic compounds only two oxides, whose O vacancies were 0.3 and 0.9 eV too high."}, "notes": ["It is in an antiferromagnetic supercell of 114 atoms that repeats every 11.7 Å.", "In the compound the chemical potential of O is at most its element's, and wherever it is lower, the vacancy costs less by as much.", "Only the neutral defect was calculated, though in a crystal with a gap a charged one may cost less.", "An element's sites are numbered in the order in which the structure lists them.", "The values leave out spin–orbit coupling.", "The remaining notes are on the crystal's structure and ground state.", "The magnetic orders were compared without spin–orbit coupling, which is strong on Ru, and can change which is lowest.", "r²SCAN can choose the wrong magnetic order, or give one to a crystal that really has none."], "caution": "The crystal's structure or ground state is in some doubt; see the notes after the results.", "values": {"formation_energy_with_its_atom_put_in_its_element_eV": 1.97, "the_same_with_no_atom_moved_eV": 3.26, "element_as": "O₂ molecules", "change_of_net_moment_muB": 0.0}, "structure": {"cell": {"a": 12.797, "b": 5.94, "c": 7.562, "beta": 107.76}, "sites": [["Bi", "2a", 0, 0, 0], ["Bi", "4i", 0.3051, 0, 0.1466], ["Bi", "4i", 0.3063, 0, 0.6701], ["Ru", "4h", 0, 0.2359, 0.5], ["O", "4i", -0.0025, 0, 0.6851], ["O", "4i", 0.4988, 0, 0.6689], ["O", "8j", 0.1542, 0.2509, 0.0813], ["O", "8j", 0.1596, 0.2522, 0.5887]], "relaxed_in": "r²SCAN", "starting_structure": "a calculated one from the Alexandria database"}, "ground_state": {"method": "r²SCAN", "program": "dft", "energy_above_hull_meV_per_atom": 22, "magnetic_order": "antiferromagnetic"}, "notes_on_the_results": {"notes": ["Of the sites that DFT relaxed, the cheapest is O3.", "Relaxing moves the nearest atoms: 4 Bi by 0.03 to 0.16 Å outwards. The distances that shorten by 0.4 Å or more, to under 3.6 Å, are 1 Bi–O from 2.60 to 2.19 Å and 1 O–O from 3.73 to 3.24 Å.", "The crystal's gap in r²SCAN is 0.74 eV, and the vacancy leaves 2.0 electrons in levels about 0.2 eV under the conduction band. In so small a cell, the vacancy's energy can lie 0.5 eV from a lone one's.", "The vacancy is set against the supercell relaxed without it, which lies 0.06 eV under the undistorted crystal. A learned potential (PET-OMat) gave DFT its first guesses, and found no other low minimum by pushing the atoms around this vacancy. From the undistorted crystal, DFT reached the same energy. Also relaxed: another O3, 0.01 eV higher (its largest move is O's 0.31 Å and its highest filled level lies about 0.7 eV above the valence band); O4 from its first guess, 1.11 eV higher (its largest move is O's 0.32 Å and its highest filled level lies about 0.5 eV above the valence band); another O4, 1.14 eV higher (its largest move is O's 0.28 Å and its highest filled level lies about 0.5 eV above the valence band); O4 from the undistorted crystal, 1.17 eV higher; O1, 1.31 eV higher. A further site was relaxed only with that potential, which puts O2 higher, though it can misrank them.", "The remaining notes are on the crystal's structure and ground state.", "The ground state's band edges weren't searched for again with spin–orbit coupling, so its gap with that may be too wide.", "Without a U, the gap in r²SCAN of a compound with moments on an open d shell can be several times too narrow."]}, "run_times": {"this_property": ["The learned potential PET-OMat, relaxations of a supercell with a vacancy (113 atoms, 6 defect positions): 99 s on 16 vCPUs (Intel Xeon).", "r²SCAN relaxation in a fixed cell, 9 runs (8 k-points, spin-polarised): from 6.1 min (114 atoms, 9 steps) to 14 min (113 atoms, 14 steps) on 16 vCPUs, summing to 77 min.", "r²SCAN single point, 13 runs (spin-polarised): from 87 s (38 atoms, 108 k-points) to 15 min (113 atoms, 36 k-points) on 16 vCPUs, summing to 71 min.", "r²SCAN single point (38 atoms, 24 k-points, spin-polarised): 3 s on one H100 GPU.", "Together these used 40 vCPU-hours and 3 s of an H100.", "Its runs, timed or not, include those on the perfect crystal, but not any shared ones behind its element's energy."]}}